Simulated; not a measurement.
{"formula": "RuPdAl2", "space_group": "Fm-3m", "property": "Bader charges", "method": {"name": "r²SCAN, with Bader's analysis of the density", "program": "our DFT code", "known_error": "In our tests on over 100 crystals, our DFT code's and VASP's mean charges of an element differed by 0.01 e in the median, and by about 0.3 e at most, in perchlorates, where our DFT code's match a calculation with all the electrons."}, "notes": ["A Bader charge is not an oxidation state: in a salt it's usually smaller, and in an alloy it also counts how the atoms share the space.", "Our own script averages the atoms' charges, and gives any maximum of the density on a bond between two like atoms of a non-metal or metalloid to those atoms.", "Electrons between the atoms, as in an electride, count as an atom's unless the density has a maximum there."], "structure": {"cell": {"a": 6.005}, "sites": [["Ru", "4a", 0, 0, 0], ["Pd", "4b", 0.5, 0.5, 0.5], ["Al", "8c", 0.25, 0.25, 0.25]], "relaxed_in": "r²SCAN", "starting_structure": "a calculated one from the Alexandria database"}, "values": {"mean_charges_e": {"Ru": -2.23, "Pd": -1.79, "Al": 2.01}, "mean_basin_volumes_Å3": {"Ru": 22.8, "Pd": 20.5, "Al": 5.4}}, "ground_state": {"method": "r²SCAN", "program": "our DFT code", "energy_above_hull_meV_per_atom": 56, "magnetic_order": "none"}, "notes_on_the_results": {"notes": ["The remaining notes are on the crystal's structure and ground state.", "The crystal lies 56 meV per atom above another structure of this formula, one from Alexandria in space group P4/mmm."]}, "run_times": {"this_property": ["Our DFT code, r²SCAN single point with Bader charges (4 atoms, 16×16×16 k-mesh): 7 s on 4 vCPUs (AMD EPYC)."]}}